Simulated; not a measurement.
{"formula": "CdPSe2S", "space_group": "C2/m", "property": "electric field gradients and quadrupole couplings", "method": {"name": "r²SCAN+rVV10", "program": "dft", "known_error": "In our tests on 74 crystals, 83 quadrupole couplings of various elements lay typically 10% from the measured ones, and within 25% four times in five, though small ones can be far off."}, "notes": ["The gradients are for atoms at rest. Vzz is the tensor's principal value of largest size. A coupling is the size of eQVzz/h, for the isotope's tabulated quadrupole moment Q (Stone, IAEA, INDC(NDS)-0833, 2021).", "The remaining notes are on the crystal's structure and ground state.", "The gap in r²SCAN+rVV10 is typically 20 to 30% too narrow, by our tests."], "values": {"sites": {"Cd": {"Vzz_1e21_V_per_m2": -2.3, "asymmetry": 0.05}, "P": {"Vzz_1e21_V_per_m2": -0.34, "asymmetry": 0.44}, "Se": {"Vzz_1e21_V_per_m2": 43.2, "asymmetry": 0.17}, "S": {"Vzz_1e21_V_per_m2": 17.6, "asymmetry": 0.09, "Vzz_axis": "towards a neighbouring P", "isotope": "33S", "quadrupole_coupling_size_MHz": 29.6, "highest_NQR_line_MHz": 14.8}}}, "structure": {"cell": {"a": 6.35, "b": 11.241, "c": 6.998, "beta": 105.96}, "sites": [["Cd", "4g", 0, 0.1674, 0], ["P", "4i", 0.4573, 0, 0.8326], ["Se", "8j", 0.2398, 0.3398, 0.2669], ["S", "4i", 0.2573, 0, 0.2435]], "relaxed_in": "r²SCAN+rVV10", "starting_structure": "a calculated one, made by putting other elements into a structure from the Materials Project or the Crystallography Open Database and relaxing it with the learned potential PET-OMat"}, "ground_state": {"method": "r²SCAN+rVV10", "program": "dft", "energy_above_hull_meV_per_atom": 1, "magnetic_order": "none"}, "notes_on_the_results": {"notes": ["By Löwdin's projections, S's p orbital along the axis of Vzz holds 1.18 electrons, and the two across it 1.75 each on average. These counts move charge from anions to cations, so they compare only between sites with like neighbours, and to about 0.03 electron. In our tests such counts followed large changes of a gradient, but not always those of about 10%."]}, "run_times": {"this_property": ["r²SCAN+rVV10 single point with electric field gradients (10 atoms, 180 k-points): 14 s on 16 vCPUs (Intel Xeon).", "r²SCAN+rVV10 single point (10 atoms, 180 k-points): 16 s on 16 vCPUs (Intel Xeon).", "Together these used 8.0 vCPU-minutes."]}}